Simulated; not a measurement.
{"formula": "C14H13BrN2OS", "space_group": "P-1", "property": "Bader charges", "method": {"name": "r²SCAN+rVV10, with Bader's analysis of the density", "program": "our DFT code", "known_error": "In our tests on over 100 crystals, our DFT code's and VASP's mean charges of an element differed by 0.01 e in the median, and by about 0.3 e at most, in perchlorates, where our DFT code's match a calculation with all the electrons."}, "notes": ["Sites are numbered by element in the order of the structure's list, and are given only where an element's atoms differ by 0.05 e or more.", "A Bader charge is not an oxidation state: in a salt it's usually smaller, and in an alloy it also counts how the atoms share the space.", "Our own script averages the atoms' charges, and gives any maximum of the density on a bond between two like atoms of a non-metal or metalloid to those atoms.", "The remaining notes are on the crystal's structure and ground state.", "In a crystal of molecules, the gap in r²SCAN+rVV10 was typically 35 to 45% narrower than by G₀W₀ in our tests."], "values": {"mean_charges_e": {"C": 0.17, "H": 0.12, "O": -1.23, "N": -1.31, "S": -0.03, "Br": -0.07}, "charges_of_unlike_sites_e": {"C1": 0.01, "C2": -0.03, "C3": -0.12, "C4": -0.02, "C5": 0.01, "C6": 0.96, "C7": 0.39, "C8": 0.78, "C9": 0.0, "C10": 0.42, "C11": -0.02, "C12": 0.04, "C13": -0.04, "C14": -0.01, "H1": 0.07, "H2": 0.06, "H3": 0.53, "H4": 0.07, "H5": 0.09, "H6": 0.06, "H7": 0.05, "H8": 0.01, "H9": 0.04, "H10": 0.01, "H11": 0.46, "H12": 0.07, "H13": 0.05, "N1": -1.34, "N2": -1.28}, "mean_basin_volumes_Å3": {"C": 9.4, "H": 6.0, "O": 16.7, "N": 13.4, "S": 30.8, "Br": 37.4}}, "structure": {"cell": {"a": 6.98, "b": 7.99, "c": 12.927, "alpha": 105.4, "beta": 91.68, "gamma": 103.27}, "sites": [["C", "2i", 0.0131, 0.3721, 0.1159], ["C", "2i", 0.0717, 0.4968, 0.2162], ["C", "2i", 0.1566, 0.3268, 0.0494], ["C", "2i", 0.2708, 0.5778, 0.2491], ["C", "2i", 0.2722, 0.8741, 0.6782], ["C", "2i", 0.2996, 1.0043, 0.3134], ["C", "2i", 0.3323, 0.7209, 0.3563], ["C", "2i", 0.3312, 0.2769, 0.5763], ["C", "2i", 0.3565, 0.4019, 0.0817], ["C", "2i", 0.3736, 0.0425, 0.6532], ["C", "2i", 0.3921, 0.1698, 0.281], ["C", "2i", 0.404, 0.8291, 0.7576], ["C", "2i", 0.4123, 0.529, 0.181], ["C", "2i", 0.4256, 0.8996, 0.3397], ["H", "2i", 0.0384, 0.4664, 0.7305], ["H", "2i", 0.1419, 0.6884, 0.9107], ["H", "2i", 0.1081, 0.1046, 0.6245], ["H", "2i", 0.1296, 0.8866, 0.7077], ["H", "2i", 0.2005, 0.7288, 0.3993], ["H", "2i", 0.2372, 0.765, 0.6028], ["H", "2i", 0.2883, 0.1834, 0.2207], ["H", "2i", 0.3354, 0.6975, 0.767], ["H", "2i", 0.4003, 0.2836, 0.3521], ["H", "2i", 0.4171, 0.9271, 0.8366], ["H", "2i", 0.4138, 0.5756, 0.4581], ["H", "2i", 0.4666, 0.3631, 0.0294], ["H", "2i", 0.4314, 0.4095, 0.7955], ["O", "2i", 0.1185, 0.9607, 0.3178], ["N", "2i", 0.2574, 0.1384, 0.6193], ["N", "2i", 0.4729, 0.6755, 0.424], ["S", "2i", 0.1777, 0.3749, 0.5245], ["Br", "2i", 0.0768, 0.1666, 0.9097]], "relaxed_in": "r²SCAN+rVV10", "starting_structure": "a measured one from the Crystallography Open Database"}, "ground_state": {"method": "r²SCAN+rVV10", "program": "our DFT code", "energy_above_hull_meV_per_atom": 212, "magnetic_order": "none"}, "notes_on_the_results": {"notes": ["The basins leave out 5% of the cell, where the density is under 0.001 electrons per bohr³.", "The remaining notes are on the crystal's structure and ground state.", "Its volume ends 6% smaller than in the measured structure from which it began. The calculation leaves out thermal and zero-point expansion."]}, "run_times": {"this_property": ["Our DFT code, r²SCAN+rVV10 single point with Bader charges (64 atoms, 72 k-points): 47 s on 16 vCPUs (AMD EPYC)."]}}